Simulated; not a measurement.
{"series": "dissociative adsorption, as the crystal changes (reaction: In(CH₃)₃(g) → In(CH₃)₂* + CH₃*; face: (110); cover of the other sites: none; site: two bonded surface atoms)", "what_changes": "the crystal", "about": "These values are gathered from the members' own records, and the series may have further members that aren't given here. A pair of members is compared in the methods that have both. The methods disagree on it if two put it in opposite orders, each by more than any stated margin, and it's otherwise too close to tell if one is within that margin. Signs are counted likewise. A percentage is null where the mean size is within the margin. Agreement between methods doesn't show that they're right.", "quantities": [{"quantity": "the reaction energy, in eV", "methods_and_checks": ["Plane-wave PAW DFT on slabs in VASP 6.6.1, with no zero-point terms. A learned potential proposed the structures, r²SCAN+rVV10 converged them, and any other method is a single point on those. This sort of step missed our check against measurements. Against 3 measured activation energies of hydrides' and HCl's sticking on Si(001) and Ge(001), with zero-point terms added and the lowest of our mechanisms for each, r²SCAN+rVV10 was off by 0.33 eV on average (98% of their mean size), and too low in each. On the same structures the error was 0.26 eV (77%) in HSE06-D3(BJ), 0.21 eV (62%) in rev-vdW-DF2, 0.19 eV (57%) in RPBE. An apparent activation energy of sticking is only a rough measure of the saddle's energy from the gas. These checks, and any counts of repeated searches, are from calculations in our DFT code, another code. On our DFT code's structures for 81 cases, VASP's barriers and energies differed from that code's by a mean 0.016 eV in r²SCAN+rVV10 (1.4% of their mean size), by 0.009 eV or less in HSE06-D3(BJ) and RPBE (under 1%), and by 0.031 eV in rev-vdW-DF2 (3%). In the 38 quickest of 64 cases that were repeated whole, r²SCAN+rVV10's values differed by a median 0.013 eV (1%). But three of those searches ended with another path or site, and had values up to fourfold, or 1.5 eV, apart. RPBE has no dispersion term, so can put a state that dispersion binds, as it does a large adsorbed molecule, far too high. The methods' agreement is therefore also counted without it."], "members": [{"member": "GaP, at two bonded surface atoms (bare Ga and bare P)", "note": "Its own record lists a doubt. In RPBE another of its products lies lower.", "r²SCAN+rVV10": -1.95, "HSE06-D3(BJ)": -2.15, "rev-vdW-DF2": -1.72, "RPBE": -0.49}, {"member": "InP, at two bonded surface atoms (bare In and bare P)", "note": "Its own record lists a doubt. A deeper minimum, in which a bond had already parted, isn't counted. In its lowest product a fragment is also bonded to a further atom of the surface, and other members may have missed such a form. Its reaction energy is for the product in which In(CH₃)₂ goes to the In atom and CH₃ to the P atom, and its other values are for a path on which In(CH₃)₂ goes to the P atom and CH₃ to the In atom.", "r²SCAN+rVV10": -1.93, "HSE06-D3(BJ)": -2.1, "rev-vdW-DF2": -1.78, "RPBE": -0.67}], "agreement": {"margin": 0.03, "all methods but RPBE": {"on_each_member's_sign": {"agree": 2, "disagree": 0}, "on_each_pair's_order": {"agree": 0, "disagree": 1}}, "all methods": {"on_each_member's_sign": {"agree": 2, "disagree": 0}, "on_each_pair's_order": {"agree": 0, "disagree": 1}}, "HSE06-D3(BJ) against r²SCAN+rVV10": {"on_each_member's_sign": {"agree": 2, "disagree": 0}, "on_each_pair's_order": {"agree": 0, "disagree": 0, "too_close_to_tell": 1}, "mean_difference": -0.185, "mean_absolute_difference_as_percent_of_the_mean_size": 9.5, "mean_absolute_difference_in_changes_between_members_as_percent_of_their_mean_size": null}, "rev-vdW-DF2 against r²SCAN+rVV10": {"on_each_member's_sign": {"agree": 2, "disagree": 0}, "on_each_pair's_order": {"agree": 0, "disagree": 0, "too_close_to_tell": 1}, "mean_difference": 0.19, "mean_absolute_difference_as_percent_of_the_mean_size": 9.8, "mean_absolute_difference_in_changes_between_members_as_percent_of_their_mean_size": null}, "RPBE against r²SCAN+rVV10": {"on_each_member's_sign": {"agree": 2, "disagree": 0}, "on_each_pair's_order": {"agree": 0, "disagree": 0, "too_close_to_tell": 1}, "mean_difference": 1.36, "mean_absolute_difference_as_percent_of_the_mean_size": 70.1, "mean_absolute_difference_in_changes_between_members_as_percent_of_their_mean_size": null}}}]}